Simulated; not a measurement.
{"formula": "Ba3InRu2O9", "space_group": "P6_3/mmc", "property": "altermagnetism and spin splitting", "method": {"name": "r²SCAN", "program": "dft", "known_error": "Its classing of a given order agreed with a second analysis for all 137 antiferromagnets in our tests, so it is as sure as the calculated order and structure."}, "notes": ["The remaining notes are on the crystal's structure and ground state.", "r²SCAN can choose the wrong magnetic order, or give one to a crystal that really has none."], "caution": "The crystal's structure or ground state is in some doubt; see the notes after the results.", "values": {"is_altermagnet": false, "largest_spin_moment_within_a_sphere_μB": 1.37, "best_other_order_less_best_altermagnet_meV_per_magnetic_atom": -135}, "structure": {"cell": {"a": 5.855, "c": 14.258}, "sites": [["Ba", "2b", 0, 0, 0.25], ["Ba", "4f", "1/3", "2/3", 0.0926], ["In", "2a", 0, 0, 0], ["Ru", "4f", "1/3", "2/3", 0.6603], ["O", "6h", 0.5117, 0.0234, 0.25], ["O", "12k", 0.1721, 0.3442, 0.5865]], "relaxed_in": "r²SCAN", "starting_structure": "a measured one from the Crystallography Open Database"}, "ground_state": {"method": "r²SCAN", "program": "dft", "energy_above_hull_meV_per_atom": 0, "magnetic_order": "antiferromagnetic"}, "notes_on_the_results": {"notes": ["In the calculated order, spins are parallel out to 2.56 Å, and opposed in all of the Ru–Ru pairs at 5.69 Å and in none at 5.86 Å. The real crystal's pattern can be another.", "It isn't an altermagnet, since an inversion takes one spin's atoms to the other's, which makes the two spins' bands the same at every k-point. Of the orders that were searched, the best altermagnet lies 135 meV per Ru higher. That compares the best order of each sort on the structure and k-points of the search's rougher runs, and so leaves out what each gains by relaxing.", "The remaining notes are on the crystal's structure and ground state.", "Without a U, the gap in r²SCAN of a compound with moments on an open d shell can be several times too narrow.", "The ground state leaves out spin–orbit coupling, which is strong on Ru, and can change or remove the moments, and with them the order and any gap."]}}